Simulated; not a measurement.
{"formula": "Hf6RuSn2", "space_group": "P-62m", "property": "relaxed structure and formation energy", "method": {"name": "r²SCAN", "program": "dft", "known_error": "On alloys and other crystals with few anions or none in our tests, it missed measured formation enthalpies by 0.05 eV per atom and volumes by 1.5% on average. Its competing phases and elements may have used any of our builds. Put on one zero, their energies agreed within 0.13 meV per atom in nine of ten, but about one magnetic run in fifty ended in another state."}, "notes": ["A learned potential took the relaxation's first steps, and DFT finished it. No distortion of lower symmetry was looked for, except any that an order of spins or orbitals brings, so the crystal may be unstable against one.", "The values with spin–orbit coupling rest on a further run, with no atom moved. All the others leave it out.", "The hull is built from a list of measured and predicted phases of these elements, in the same method. Most of those were relaxed by a learned potential and then loosely by DFT, which in a few left the potential's cell as it was.", "In our tests the cohesive energies of 22 transition metals missed by 0.4 eV per atom on average, and a compound carries its elements' errors in proportion.", "The states at the Fermi level are averaged over about 0.1 eV.", "A label such as Hf1 counts that element's sites, in the structure's order.", "The formation energy is relative to hcp Hf, hcp Ru and grey Sn.", "Our list of phases has no other structure of this formula, so none was compared.", "r²SCAN puts grey tin, the reference for Sn, about 0.1 eV per atom too far below white tin, the metal (against the real difference in Mehl et al., arXiv:2010.07168). So a metal's formation energy can be about 0.1 eV too high for each Sn atom, as our fit to measured intermetallics also finds, with a wide scatter. That changes its energy above the hull only where elemental Sn is a competing phase."], "values": {"formation_energy_eV_per_atom": -0.429, "energy_above_hull_meV_per_atom": 20, "cohesive_energy_eV_per_atom": 6.09, "band_gap_eV": 0.0, "states_at_fermi_level_per_eV_per_atom": 0.81, "unenhanced_sommerfeld_coefficient_mJ_per_K2_per_mol_of_atoms": 1.9, "density_g_per_cm3": 12.34, "volume_Å3_per_atom": 21.08, "magnetic_order": "none", "formation_energy_with_spin_orbit_eV_per_atom": -0.433, "band_gap_with_spin_orbit_eV": 0.0, "states_at_fermi_level_with_spin_orbit_per_eV_per_atom": 0.8, "dimensions_of_bonding": 3, "is_polar": false, "nearest_neighbours_Å": {"Hf–Ru": 2.64, "Hf–Sn": 3.0}, "neighbours": {"Hf1": "4 Sn at 3.00 Å, 1 Ru at 3.14 Å and 8 Hf (4 at 3.24, 2 at 3.33 and 2 at 3.40 Å)", "Hf2": "2 Ru at 2.64 Å (80° apart), 2 Sn at 3.06 Å and 10 Hf at 3.24 to 3.50 Å", "Ru": "9 Hf (6 at 2.64 and 3 at 3.14 Å)", "Sn": "9 Hf (6 at 3.00 and 3 at 3.06 Å) and 2 Sn at 3.40 Å"}, "shortest_distances_of_other_pairs_Å": {"Ru–Ru": 3.4}, "lowest_mixture_of_other_formulas": [{"formula": "Hf5Sn3", "space_group": "P6_3/mcm", "share_of_atoms": 0.593, "formation_energy_eV_per_atom": -0.433, "structure_is_from": "the Materials Project"}, {"formula": "HfRu", "space_group": "Pm-3m", "share_of_atoms": 0.222, "formation_energy_eV_per_atom": -0.864, "structure_is_from": "the Materials Project"}, {"formula": "Hf", "share_of_atoms": 0.185}], "energy_above_that_mixture_meV_per_atom": 20}, "structure": {"cell": {"a": 8.029, "c": 3.398}, "sites": [["Hf", "3f", 0.3917, 0, 0], ["Hf", "3g", 0.7486, 0, 0.5], ["Ru", "1a", 0, 0, 0], ["Sn", "2d", "1/3", "2/3", 0.5]], "relaxed_in": "r²SCAN", "before_relaxation": {"source": "a calculated one from the Open Quantum Materials Database", "space_group": "P-62m", "cell": {"a": 8.053, "c": 3.398}, "sites": [["Hf", "3f", 0.391, 0, 0], ["Hf", "3g", 0.7475, 0, 0.5], ["Ru", "1a", 0, 0, 0], ["Sn", "2d", "1/3", "2/3", 0.5]]}}, "notes_on_the_results": {"notes": ["No lower state came from starting with parallel spins."]}, "run_times": {"relaxation_and_ground_state": ["The learned potential PET-MAD, first guess at the structure, which DFT may not use (9 atoms): 13 s on 4 vCPUs (AMD EPYC).", "r²SCAN single point, 5 runs (9 atoms): from 12 s (63 k-points, spin-polarised) to 18 s (275 k-points, spin-polarised, light settings) on 4 vCPUs, summing to 84 s.", "r²SCAN relaxation (9 atoms, 275 k-points, 5 steps): 42 s on 4 vCPUs (Intel Xeon).", "r²SCAN relaxation (9 atoms, 540 k-points, 4 steps): 12 s on 16 vCPUs (AMD EPYC).", "r²SCAN single point with band energies (9 atoms, 300 k-points, bands at 118 k-points): 9 s on 16 vCPUs (AMD EPYC).", "r²SCAN single point with density of states (9 atoms, 144 k-points, 1,152-point k-mesh for the density of states): 39 s on 4 vCPUs (Intel Xeon).", "r²SCAN+SOC single point with density of states (9 atoms, 144 k-points, 1,152-point k-mesh for the density of states): 72 s on 16 vCPUs (Intel Xeon).", "Together these used 37 vCPU-minutes."]}}